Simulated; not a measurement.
{"step": "Ti(N(CH3)2)3(Cp)* → Ti(N(CH3)2)2(Cp)* + N(CH3)2*", "abbreviations": {"Cp": "cyclopentadienyl, C5H5"}, "face": "TiSi(210)", "about": "Part of a network of reactions for the thermal atomic layer deposition of TiSi on itself. The slab was cut from the crystal at rev-vdW-DF2's lattice (a = 6.520, b = 3.632, c = 4.994 Å), and is 8.2 Å thick, with its lowest 56% of atoms held and Si outermost. In rev-vdW-DF2 it had the lowest surface energy of 38 endings of 9 low-index faces that aren't polar, each in its smallest cell, at chemical potentials midway between those of the film's equilibria with its two neighbouring solids. In rev-vdW-DF2's tests of this slab with Cl, CO and an adatom, a finer k-mesh than the energies' moved an energy of adsorption by up to 0.005 eV (0.3%), a wider cell (where the site was the same) by 0.006 eV (0.4%), and more held layers by 0.03 eV (1.6%), where the percentages are of those energies' mean size.", "method": "Plane-wave PAW DFT in our DFT code. rev-vdW-DF2 made the structures and vibrations, from starts that learned potentials proposed, and r²SCAN+rVV10, optB88-vdW and RPBE are single points on those structures. optB88-vdW is close kin to rev-vdW-DF2, so their agreement shows little, and RPBE has no dispersion, so it binds large fragments too weakly. A star marks what is adsorbed. Each fragment is alone in its cell on a clean face, where a film that grows is crowded and rough. Energies are electronic, with no zero-point energy unless they say so. The slab is Ti64Si64, with its lowest 72 atoms held, in a cell of 1.95 nm² by 30 Å, with a dipole correction. Its k-mesh is 2×2 shifted for structures and 2×2 shifted for energies, which are extrapolated from a Gaussian smearing of 0.2 eV. Each energy had a search for lower electronic states. rev-vdW-DF2's also tested for a magnet, and the other methods have spin only where it found one. Wavenumbers are with the slab held still, so by the reduced mass the stretch of a bond to one of its atoms is too low, by up to about half where that atom is much the lighter. Reactants and products are each at their lowest found, and apart, from runs that aren't among those timed here. For a metal complex that any cycle doses, a whole silane, H2, O2, O3 and N2O, that is only among the forms in which it lands from the gas. Free molecules and solids were relaxed in rev-vdW-DF2 too, in cells and meshes of their own, and each method has one cutoff for them and the slab. Atoms count as bonded within 1.22 times the sum of their covalent radii plus 0.1 Å, and hollows of different stacking aren't told apart.", "search": "The learned potential PET-MAD began 18 scans and 40 guesses with the bonds half made, and refined the lowest, which it also tried at 24 other places. Another learned potential climbed from 32 copies of the lowest tops. DFT tried 5 of the lowest paths, and a lower one may exist. Moves between sites and conformers are taken to be faster than the step. One calculator jumped between all these structures, which is the likely cause of any warning on its trajectory's energy.", "known_errors": ["Against 15 barriers of small molecules on Ru, Rh, Ir and NiAl, derived from measurements (three are those of functionals that match molecular beams, one of them RPBE), the mean absolute error was 0.41 eV (46% of the mean size) in rev-vdW-DF2, 0.50 (55%) in r²SCAN+rVV10, 0.35 (39%) in optB88-vdW and 0.16 (18%) in RPBE. On average rev-vdW-DF2 put the 7 from the gas 0.56 eV (77%) too low, the 5 splittings on the surface 0.29 eV (31%) too low and the 3 recombinations 0.28 eV (22%) too high. In rev-vdW-DF2, 29 differences between them of over 0.2 eV (0.87 on average) were 58% off, and 86% had the right sign. So rev-vdW-DF2 missed our pass mark (0.2 eV and 25%, with differences under 50% off and 85% right in sign). RPBE met it. Trends between faces are barely tested. No measured case had a halogen, a precursor or a large ligand, or was on Mo or a silicide.", "In all 26 whole reactions that were checked against tabulated enthalpies (of metal halides, carbonyls and RuO₄), all four methods put the way from the gaseous precursor to the film too far uphill, by a mean 1.6 to 1.9 eV a molecule (47% to 57% of the mean size). Their spread doesn't show this error, and how it's shared among the steps is unknown.", "A random 162 steps were searched again on PET-MAD alone, about three times as hard and from another seed. In rev-vdW-DF2 its top was over 0.1 eV lower (about 14% of a typical barrier) in 24, and that much higher in 11. Only 10 of the lower ones were converged saddles that lead to the products, and those were at most 0.5 eV lower.", "As a test of the program alone, VASP made r²SCAN+rVV10 single points on the same structures for 1099 steps of smaller fragments without spin. Its barriers differed from our DFT code's by a mean 0.004 eV (0.6% of their mean size), and by at most 0.03."], "outcome": "The top is a saddle that was converged on DFT's forces, with a negative curvature along its mode. DFT relaxations from its two sides gave the structures before and after it. Those could stop at 0.05 eV/Å, so either may be a shelf and no true minimum.", "top_above_the_reactants_eV": {"rev-vdW-DF2": 0.62, "r²SCAN+rVV10": 0.66, "optB88-vdW": 0.63, "RPBE": 0.94, "range": "0.32 eV, 45% of their mean size (0.04 eV without RPBE)"}, "top_above_the_free_molecule_eV": {"rev-vdW-DF2": -0.56, "r²SCAN+rVV10": -0.61, "optB88-vdW": -0.71, "RPBE": 1.41, "range": "2.12 eV, 258% of their mean size (0.15 eV without RPBE)", "signs": "differ, but only by RPBE's"}, "reaction_energy_eV": {"rev-vdW-DF2": -1.47, "r²SCAN+rVV10": -1.49, "optB88-vdW": -1.32, "RPBE": -0.4, "range": "1.09 eV, 93% of their mean size (0.17 eV without RPBE)", "signs": "agree"}, "rates": {"about": "By transition-state theory, at kT/h over the highest in free energy of the top and the two sides, with no tunnelling, diffusion or count of equivalent paths. Where two fragments meet, a constant is per site, and is to be multiplied by both coverages. The adsorbate's atoms vibrate harmonically on a rigid slab, with imaginary modes and those under 50 cm⁻¹ raised to that, which understates the entropy of what is loosely bound.", "°C": [200, 300, 400], "forward": {"rev-vdW-DF2_zero_point_change_to_the_top_eV": 0.04, "rev-vdW-DF2_prefactor_over_the_top_at_300_°C_per_s": "9.1e+11", "log10_rate_constant_per_s": {"rev-vdW-DF2": [4.9, 6.1, 7.0], "r²SCAN+rVV10": [4.5, 5.8, 6.7], "optB88-vdW": [4.8, 6.0, 6.9], "RPBE": [1.5, 3.3, 4.6], "range": [3.4, 2.8, 2.4], "range_without_RPBE": [0.4, 0.3, 0.3]}}, "backward": {"rev-vdW-DF2_zero_point_change_to_the_top_eV": -0.04, "rev-vdW-DF2_prefactor_over_the_top_at_300_°C_per_s": "1.3e+14", "log10_rate_constant_per_s": {"rev-vdW-DF2": [-7.7, -3.9, -1.2], "r²SCAN+rVV10": [-8.4, -4.4, -1.6], "optB88-vdW": [-6.4, -2.7, -0.2], "RPBE": [0.2, 2.6, 4.4], "range": [8.6, 7.0, 6.0], "range_without_RPBE": [2.0, 1.7, 1.4]}}, "from_the_gas": {"about": "Of an ideal gas that is trapped at every collision, and then either leaves or takes this step, on 15 sites a nm².", "collisions_per_site_and_s_at_10_Pa": [5200.0, 4700.0, 4300.0], "log10_chance_per_collision": {"rev-vdW-DF2": [-2.5, -3.3, -3.9], "r²SCAN+rVV10": [-2.0, -3.0, -3.6], "optB88-vdW": [-1.0, -2.1, -2.9], "RPBE": [-23.5, -20.7, -18.7], "range": [22.5, 18.6, 15.8], "range_without_RPBE": [1.5, 1.2, 1.0]}}}, "in_rev-vdW-DF2": {"apart": {"Ti(N(CH3)2)3(Cp)*": "H to 1 Ti", "Ti(N(CH3)2)2(Cp)*": "Ti to 2 Si and 2 Ti; N to 1 Ti (×2)", "N(CH3)2*": "N to 1 Si and 1 Ti"}, "along_the_path": {"before": {"eV_against_the_top_on_the_structures_mesh": -0.55, "parting_Ti1–N24_Å": 2.19, "bonded": "N to 1 Ti"}, "top": {"eV_against_the_top_on_the_structures_mesh": 0.0, "parting_Ti1–N24_Å": 3.21, "bonded": "Ti to 1 Si; N to 1 Ti"}, "after": {"eV_against_the_top_on_the_structures_mesh": -0.95, "parting_Ti1–N24_Å": 3.97, "bonded": "Ti to 1 Si and 1 Ti; N to 1 Ti (×2)"}}, "at_the_top": {"bonds_to_the_slab_Å": {"Ti1–Si(s)": [3.11], "N24–Ti(s)": [2.02]}, "own_bonds_Å": {"Ti1–N6": 1.9, "C2–N6": 1.45, "N6–C7": 1.45, "Ti1–N15": 1.96, "C11–N15": 1.46, "N15–C16": 1.45, "C20–N24": 1.46, "N24–C25": 1.46, "Ti1–C29": 2.37, "Ti1–C31": 2.4, "C29–C31": 1.42, "Ti1–C33": 2.38, "C31–C33": 1.41, "Ti1–C35": 2.36, "C33–C35": 1.42, "Ti1–C37": 2.37, "C29–C37": 1.42, "C35–C37": 1.42}, "bader_charge_e": -0.07, "bader_charges_e": {"Ti1": 1.77, "C2": 0.34, "N6": -1.08, "C7": 0.29, "C11": 0.34, "N15": -1.07, "C16": 0.33, "C20": 0.31, "N24": -1.12, "C25": 0.3, "C29": -0.13, "C31": -0.13, "C33": -0.17, "C35": -0.16, "C37": -0.11}, "work_function_eV": {"clean": 4.58, "with_it": 3.59}, "d_band_centre_of_the_bonded_atoms_when_clean_eV": 0.99, "largest_move_of_a_slab_atom_Å": 0.42, "wavenumbers_cm-1": "44i 48 53 60 63 70 82 94 103 118 128 143 152 162 172 194 207 213 219 237 243 259 267 286 288 326 328 337 350 368 371 382 417 469 546 556 594 597 798 811 820 831 835 891 903 909 912 942 1002 1017 1018 1018 1025 1032 1044 1046 1057 1065 1087 1089 1103 1105 1117 1135 1140 1195 1214 1231 1243 1344 1365 1370 1375 1377 1382 1394 1402 1409 1413 1418 1419 1422 1425 1426 1432 1436 1438 1441 1443 1450 1459 2770 2829 2834 2851 2860 2872 2889 2897 2901 2903 2909 2946 2959 2986 3020 3029 3050 3050 3086 3095 3138 3144 3160", "structure_Å": "Ti1 0.00 0.00 3.15; C2 -0.52 -3.13 3.13; H3 -1.58 -2.97 3.34; H4 -0.09 -3.73 3.96; H5 -0.44 -3.74 2.21; N6 0.20 -1.88 2.99; C7 1.57 -2.12 2.56; H8 1.58 -2.62 1.57; H9 2.15 -1.18 2.47; H10 2.11 -2.79 3.26; C11 1.85 -0.77 5.43; H12 2.93 -0.56 5.60; H13 1.38 -0.84 6.43; H14 1.77 -1.75 4.95; N15 1.24 0.29 4.65; C16 1.26 1.50 5.46; H17 0.77 2.34 4.96; H18 2.30 1.81 5.68; H19 0.77 1.33 6.44; C20 0.93 3.83 2.61; H21 0.83 3.75 3.71; H22 -0.06 4.08 2.19; H23 1.60 4.70 2.42; N24 1.47 2.62 2.00; C25 2.78 2.29 2.58; H26 3.22 1.42 2.08; H27 3.49 3.14 2.45; H28 2.71 2.08 3.66; C29 -1.99 -0.57 4.29; H30 -2.02 -1.48 4.89; C31 -2.35 -0.44 2.93; H32 -2.71 -1.23 2.27; C33 -2.13 0.90 2.55; H34 -2.36 1.35 1.59; C35 -1.64 1.61 3.68; H36 -1.37 2.66 3.70; C37 -1.58 0.70 4.77; H38 -1.26 0.92 5.78; Si(s) 0.40 -0.09 0.06; Ti(s) 1.26 2.43 0.01"}}, "notes": ["Ti(N(CH3)2)3(Cp)* is taken as it lands from the gas, with no full bond from its Ti to the slab. A form with one may be much lower, and may be the one in which it lands on another face.", "Whatever has over nine atoms other than H is in a wider cell than the rest. Each energy is taken against its own cell's clean slab.", "In RPBE the reactant lies above the free molecule at this structure, so that method's rates here mean little."], "run_times": ["a search for a fragment's poses with the learned potential PET-MAD (166 atoms): 2,695 s on 16 vCPUs (Intel Xeon).", "a search for a step's saddles with the learned potential PET-MAD (166 atoms): 3,668 s on 16 vCPUs (AMD EPYC).", "rev-vdW-DF2 search for a saddle and its ends in our DFT code, with the learned potential PET-MAD choosing the steps, 2 runs (166 atoms): 2,757 to 9,865 s each on 16 vCPUs (Intel Xeon).", "rev-vdW-DF2 relaxation of a slab in our DFT code (128 atoms): 98 s on 16 vCPUs (AMD EPYC).", "rev-vdW-DF2 single point on a slab in our DFT code, with a search for lower electronic states, 3 runs (128 to 166 atoms): 55 to 821 s each on 16 vCPUs (AMD EPYC, Intel Xeon).", "r²SCAN+rVV10 single point on a slab in our DFT code, with a search for lower electronic states, 2 runs (128 to 166 atoms): 533 to 596 s each on 16 vCPUs (Intel Xeon).", "optB88-vdW single point on a slab in our DFT code, with a search for lower electronic states, 2 runs (128 to 166 atoms): 70 to 140 s each on 16 vCPUs (AMD EPYC, Intel Xeon).", "RPBE single point on a slab in our DFT code, with a search for lower electronic states, 2 runs (128 to 166 atoms): 132 to 221 s each on 16 vCPUs (Intel Xeon).", "searches for saddles and their ends with a learned potential, and not DFT (166 atoms): 16 s on one shared H100.", "a run of our DFT code that needed more memory, 7 runs (166 atoms): 396 to 3,007 s each on 16 vCPUs (AMD EPYC, Intel Xeon).", "rev-vdW-DF2 force constants of an adsorbate by finite differences in our DFT code, 7 runs (166 atoms): 1,263 to 4,019 s each on 32 vCPUs (AMD EPYC, Intel Xeon)."]}